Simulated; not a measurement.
{"film": "amorphous AlN", "guest": "Hf", "method": "Plane-wave PAW DFT in our DFT code, at Γ, in fixed periodic cells with one added atom of the guest. Many starts were proposed by a learned potential, and r²SCAN found every structure here, with a cutoff of 330 eV, coarse grids and a held total spin. Energies are single points at those structures, with a free spin and the program's search for lower electronic states, in r²SCAN, r²SCAN+rVV10 and PBEsol at 570 eV, and in HSE06 and DD-PBE0 at 510 eV. (The cutoffs are smooth, and the program's warnings quote their upper ends, 10% higher.) Another method may prefer another site, spin or path than r²SCAN's. DD-PBE0 is PBE0 with 1/ε∞ of exact exchange, here 0.23. A full shell with a wide gap was tested for a magnetic state only in r²SCAN. There is no spin–orbit coupling, and no thermal or zero-point term. A cell's highest filled and lowest empty Kohn–Sham levels are given where they lie at the guest, shifted for its images, which can put them outside the gap.", "cells": "The film is modelled by 6 periodic cells, with no surface, which were chosen from 12 for a low energy and a wide gap. First the learned potential PET-MAD-S 1.6 quenched them from the melt at a median rate of about 100 K/ps, with springs to keep hot anions from pairing. r²SCAN, in an earlier build of our DFT code, then aged each by keeping whichever of over 100 local disturbances lowered it, and r²SCAN+rVV10 relaxed it to zero stress. This record uses 3 of them.", "check_against_measurements": "We found no measured energy of solution or charge level to check these against. Ten ions' bonds in silica, two silicate glasses and As₂Se₃ were a mean of 3.7% from those in X-ray absorption, and mostly too long, which missed our mark of 3%. The measured ions have compensating charges nearby, which these lack, and six are in a glass of another composition.", "known_errors": "Cells scatter by a median 0.14 eV, and in 10 trials another seed's first search moved the stablest energy by a mean of 0.15 eV (each about 6% of a typical one), and at worst by 0.65 eV. In cells four times as large, 9 energies at charge +1 moved by a mean of 0.02 eV (about 1%), 16 at +2 by 0.10 eV (2%), and 10 at higher charges by 0.25 eV (5%), and at worst by 0.53 eV. About a tenth of charged sites have a potential that is centred away from the guest, and can be further off. VASP's r²SCAN, at the same structures, differed from 21 energies of solution by a mean of 0.04 eV (1.5%). A search twice as hard found a site over 0.1 eV lower for 16 of 81 charges, and ended that much higher for 3. Real films have rarer and deeper sites, and other defects, than a few small cells do, and their density may differ.", "film_alone": {"atoms_in_a_cell": {"Al": 54, "N": 54}, "density_g_per_cm3": 3.11, "r²SCAN_permittivity_at_Γ_as_a_median_of_three_cells": {"static": 9.71, "optical": 4.26}, "gap_at_Γ_eV": {"r²SCAN": 2.81, "r²SCAN+rVV10": 2.77, "PBEsol": 2.27, "HSE06": 3.54, "DD-PBE0": 4.12}}, "definitions": "An energy of solution is that of moving one atom from its own crystal (hcp Hf, relaxed in each semilocal method on a dense mesh), or from the vacuum, to the lowest site found in a cell. Any electrons go to or from the middle of that method's gap. A real contact sets another Fermi level, and each eV higher adds the charge × 1 eV, so a negative energy needn't mean that the metal dissolves. A charge is the whole cell's, and needn't be the guest's oxidation state. Its images are corrected by Kumagai and Oba's scheme. Charges from 0 to +4 were tried. A learned potential relaxed over 100 starts in a cell, in its voids and its bonds, and at each charge r²SCAN relaxed the lowest few and some others. The guest replaces no atom, so a slow reaction with the film could end lower. A charge has values only if r²SCAN leaves no loose electron, hole or spin in the film in at least half of the cells, though the film's own bonds may take up or give a pair of electrons. A level under 0 or over the gap lies in a band. Two of the film's atoms count as bonded up to 0.33 Å over their covalent radii's sum, unless both are Si, Ge, B or P and they share two or more N, O or C neighbours. A bond is listed as broken or made only if their distance also changes by over 0.5 Å, and a metal's contacts with metals, Si or Ge aren't listed.", "stablest_charge_at_mid-gap": {"r²SCAN": "+2", "r²SCAN+rVV10": "+2", "PBEsol": "+2", "HSE06": "+2", "DD-PBE0": "+2"}, "its_mean_energy_of_solution_eV": {"from_its_crystal": {"r²SCAN": 0.13, "r²SCAN+rVV10": -0.05, "PBEsol": -0.24}, "from_the_free_atom": {"r²SCAN": -6.23, "r²SCAN+rVV10": -6.73, "PBEsol": -7.3, "HSE06": -6.54, "DD-PBE0": -6.54}}, "references'_moments_μB": {"the_free_atom": 2.0}, "mean_charge_levels_over_the_valence_edge_eV": {"r²SCAN": {"+4/+2": 1.03, "+2/+1": 1.87, "+1/0": 1.91}, "r²SCAN+rVV10": {"+4/+2": 1.02, "+2/+1": 1.85, "+1/0": 1.89}, "PBEsol": {"+4/+2": 0.84, "+2/0": 1.64}, "HSE06": {"+4/+2": 1.62, "+2/0": 2.47}, "DD-PBE0": {"+4/+2": 1.91, "+2/0": 2.75}}, "methods_agree_on": {"the_stablest_charge": true, "the_sign_from_its_crystal": false, "the_sign_from_the_free_atom": true}, "by_charge": {"0": {"mean_from_its_crystal_eV": {"r²SCAN": 1.09, "r²SCAN+rVV10": 0.92, "PBEsol": 0.77}, "mean_from_the_free_atom_eV": {"r²SCAN": -5.27, "r²SCAN+rVV10": -5.76, "PBEsol": -6.29, "HSE06": -5.15, "DD-PBE0": -5.16}, "r²SCAN_lowest_sites": {"cell 1": {"from_its_crystal_eV": 1.63, "film's_bonds_changed": {"broken": {"Al–N": 4}, "made": {"Al–N": 3}}, "neighbours_Å": "N 2.08, N 2.09, N 2.16, N 2.74, Al 2.75", "cell's_moment_μB": 0, "atoms_within_3.6_Å_of_the_guest_xyz": "N 1.26 1.38 0.90; N -0.52 -1.74 1.04; N -0.57 0.31 -2.06; N -2.71 -0.40 -0.03; Al 2.46 -0.32 -1.19; Al -2.15 -0.61 -1.79; Al -2.16 -1.07 1.66; Al 1.51 2.58 -0.56; Al 2.68 0.35 1.79; Al -0.87 -3.15 -0.18; Al -0.84 2.19 -2.30; Al 0.63 -2.27 2.35; N -0.26 3.27 -0.91; N 2.43 1.55 -1.90; N 1.93 -0.97 2.73; Al 0.81 2.45 2.33; N -1.92 -2.44 -1.62; N 3.58 -0.03 0.26"}, "cell 2": {"from_its_crystal_eV": -0.37, "film's_bonds_changed": {"broken": {"Al–N": 15}, "made": {"Al–N": 12}}, "neighbours_Å": "N 2.06, N 2.08, N 2.12, N 2.12, N 2.72", "cell's_moment_μB": 0, "atoms_within_3.6_Å_of_the_guest_xyz": "N 1.52 -1.34 -0.41; N 0.65 0.87 1.77; N -1.11 1.48 -1.04; N -1.69 -0.96 0.87; N 1.78 2.02 -0.41; Al 0.18 2.83 -0.81; Al -0.51 2.35 2.02; Al 0.46 -0.45 3.13; Al 2.29 1.84 1.34; N 0.56 -2.24 2.28; Al -2.33 0.13 2.27; Al -2.66 1.94 -0.04; Al 3.22 -0.62 0.33; Al 1.78 -2.68 0.87; Al -1.25 -2.60 1.68; Al -3.12 -1.17 -0.34; N -2.24 1.87 1.77; N -2.22 -2.09 -1.69; Al 1.83 -2.14 -2.09; Al -1.57 1.46 -2.86"}, "cell 3": {"from_its_crystal_eV": 2.03, "film's_bonds_changed": {"broken": {"Al–N": 4}}, "neighbours_Å": "N 2.01, N 2.01, N 2.12, N 2.32, N 2.37", "cell's_moment_μB": 0, "atoms_within_3.6_Å_of_the_guest_xyz": "N -0.70 1.64 0.92; N 1.39 0.34 -1.41; N 1.49 -0.80 1.28; N -1.37 -1.00 1.58; N -1.88 -0.63 -1.31; Al 0.21 -2.11 1.69; Al -1.94 -1.94 0.11; Al -2.05 0.71 1.91; Al 2.88 0.90 -0.28; Al 0.75 2.21 2.00; Al -0.79 2.97 -0.38; Al 1.95 -1.30 -2.07; N -0.40 -3.09 0.29; N 2.25 2.26 0.88; Al 1.13 1.68 -2.74; Al -0.91 -0.31 -3.31; Al -3.24 0.95 -0.99; Al 1.57 -0.59 3.13; N 2.34 -2.56 -0.80; N 0.74 3.16 -1.56"}}}, "+1": {"mean_from_its_crystal_eV": {"r²SCAN": 0.6, "r²SCAN+rVV10": 0.42, "PBEsol": 0.31}, "mean_from_the_free_atom_eV": {"r²SCAN": -5.76, "r²SCAN+rVV10": -6.27, "PBEsol": -6.75, "HSE06": -5.8, "DD-PBE0": -5.79}, "r²SCAN_lowest_sites": {"cell 1": {"from_its_crystal_eV": 0.97, "charge_correction_in_that_eV": 0.23, "film's_bonds_changed": {"broken": {"Al–N": 8}, "made": {"Al–N": 6}}, "neighbours_Å": "N 2.09, N 2.18, N 2.22, N 2.27, N 2.63", "guest's_Bader_charge_e": 2.12, "cell's_moment_μB": 1.0, "guest's_Hirshfeld_moment_μB": 0.3, "atoms_within_3.6_Å_of_the_guest_xyz": "N 1.42 -0.73 1.35; N 1.60 -0.51 -1.39; N -1.96 -0.53 0.90; N -0.96 0.69 -1.93; N 1.02 2.16 1.09; Al -1.94 1.35 1.39; Al -1.46 -1.09 -2.10; Al 2.70 -1.03 -0.01; Al 2.25 0.92 1.65; Al 0.97 -2.06 -2.12; Al -1.69 2.34 -1.58; Al 0.73 -1.57 2.81; Al 1.25 3.19 -0.44; Al -2.11 -1.36 2.54"}, "cell 2": {"from_its_crystal_eV": -0.44, "charge_correction_in_that_eV": 0.18, "film's_bonds_changed": {"broken": {"Al–N": 14}, "made": {"Al–N": 12}}, "neighbours_Å": "N 2.06, N 2.08, N 2.12, N 2.12, N 2.70", "cell's_moment_μB": 1.0, "atoms_within_3.6_Å_of_the_guest_xyz": "N 1.55 -1.31 -0.35; N 0.62 0.86 1.79; N -1.66 -0.96 0.91; N -1.10 1.50 -1.03; N 1.76 2.00 -0.44; Al 0.17 2.85 -0.79; Al 2.17 1.84 1.31; Al -0.52 2.36 2.06; Al 0.47 -0.46 3.17; Al -2.30 0.13 2.30; Al -2.63 1.97 -0.02; N 0.59 -2.24 2.34; Al -3.09 -1.17 -0.31; Al 3.24 -0.56 0.39; Al 1.82 -2.65 0.93; Al -1.22 -2.60 1.73; N -2.25 1.87 1.80; N -2.19 -2.07 -1.66; Al 1.86 -2.12 -2.02; Al -1.55 1.49 -2.84"}, "cell 3": {"from_its_crystal_eV": 1.26, "charge_correction_in_that_eV": 0.27, "film's_bonds_changed": {"broken": {"Al–N": 4}, "made": {"Al–N": 2}}, "neighbours_Å": "N 2.02, N 2.04, N 2.08, N 2.38, Al 2.53", "guest's_Bader_charge_e": 1.98, "cell's_moment_μB": 1.0, "guest's_Hirshfeld_moment_μB": 0.22, "atoms_within_3.6_Å_of_the_guest_xyz": "N -0.77 -0.01 1.87; N 1.15 1.65 -0.37; N 0.98 -1.78 -0.49; N -1.67 -0.85 -1.47; Al -1.93 1.02 -1.27; Al -0.43 2.74 -0.16; Al -0.34 -2.25 -1.78; Al -2.32 1.15 1.61; Al 2.66 -1.21 -0.99; Al 2.71 1.46 0.66; Al 0.54 0.56 3.11; Al 1.00 2.30 -2.18; Al -1.90 -1.35 2.54; Al -3.31 -0.93 -0.37; N -3.35 0.86 0.05; N -2.68 -2.03 0.96; Al 1.37 -3.14 0.78"}}}, "+2": {"mean_from_its_crystal_eV": {"r²SCAN": 0.13, "r²SCAN+rVV10": -0.05, "PBEsol": -0.24}, "mean_from_the_free_atom_eV": {"r²SCAN": -6.23, "r²SCAN+rVV10": -6.73, "PBEsol": -7.3, "HSE06": -6.54, "DD-PBE0": -6.54}, "r²SCAN_lowest_sites": {"cell 1": {"from_its_crystal_eV": 0.59, "charge_correction_in_that_eV": 0.82, "film's_bonds_changed": {"broken": {"Al–N": 8}, "made": {"Al–N": 6}}, "neighbours_Å": "N 2.09, N 2.09, N 2.22, N 2.23, N 2.49", "guest's_Bader_charge_e": 2.28, "cell's_moment_μB": 0, "atoms_within_3.6_Å_of_the_guest_xyz": "N 1.36 -0.70 1.42; N 1.57 -0.48 -1.29; N -1.94 -0.35 1.01; N -0.99 0.77 -1.84; N 0.66 2.10 1.18; Al -1.52 -1.00 -2.06; Al 2.68 -0.98 0.11; Al -1.96 1.48 1.55; Al 2.12 0.98 1.76; Al 0.93 -2.02 -2.04; Al 0.66 -1.50 2.91; Al -1.74 2.43 -1.50; Al 1.12 3.23 -0.34; Al 2.45 0.73 -2.43"}, "cell 2": {"from_its_crystal_eV": -1.1, "charge_correction_in_that_eV": 0.6, "film's_bonds_changed": {"broken": {"Al–N": 14}, "made": {"Al–N": 11}}, "neighbours_Å": "N 2.06, N 2.09, N 2.13, N 2.14, N 2.62", "cell's_moment_μB": 0, "atoms_within_3.6_Å_of_the_guest_xyz": "N 1.55 -1.33 -0.31; N 0.61 0.84 1.81; N -1.64 -0.98 0.93; N -1.13 1.49 -1.03; N 1.70 1.95 -0.43; Al 0.13 2.84 -0.79; Al 2.12 1.81 1.32; Al -0.54 2.35 2.07; Al -2.29 0.11 2.31; Al 0.46 -0.49 3.19; Al -2.64 1.96 -0.03; Al -3.07 -1.17 -0.28; Al 3.24 -0.58 0.42; N 0.60 -2.27 2.38; Al 1.81 -2.66 0.97; Al -1.21 -2.62 1.76; N -2.15 -2.05 -1.64; N -2.26 1.85 1.79; Al 1.85 -2.13 -1.99; Al -1.56 1.48 -2.84; Al -1.33 -1.22 -3.09"}, "cell 3": {"from_its_crystal_eV": 0.91, "charge_correction_in_that_eV": 0.91, "film's_bonds_changed": {"broken": {"Al–N": 4}, "made": {"Al–N": 2}}, "neighbours_Å": "N 1.99, N 2.05, N 2.06, N 2.27, Al 2.58", "cell's_moment_μB": 0, "atoms_within_3.6_Å_of_the_guest_xyz": "N -0.75 0.11 1.84; N 1.00 -1.72 -0.49; N 1.14 1.66 -0.42; N -1.58 -0.70 -1.47; Al -1.96 1.14 -1.23; Al -0.35 2.82 -0.25; Al -0.30 -2.19 -1.81; Al 2.69 -1.14 -1.01; Al -2.40 1.17 1.66; Al 2.73 1.52 0.62; Al 0.57 0.64 3.09; N -2.64 -1.94 0.94; Al -1.86 -1.28 2.55; Al -3.30 -0.83 -0.37; Al 1.06 2.39 -2.24; N -3.35 0.96 0.06; Al 1.40 -3.10 0.77"}}}, "+4": {"mean_from_its_crystal_eV": {"r²SCAN": 0.89, "r²SCAN+rVV10": 0.68, "PBEsol": 0.35}, "mean_from_the_free_atom_eV": {"r²SCAN": -5.47, "r²SCAN+rVV10": -6.01, "PBEsol": -6.71, "HSE06": -6.24, "DD-PBE0": -6.23}, "r²SCAN_lowest_sites": {"cell 1": {"from_its_crystal_eV": 1.16, "charge_correction_in_that_eV": 2.64, "film's_bonds_changed": {"broken": {"Al–N": 8}, "made": {"Al–N": 6}}, "neighbours_Å": "N 2.09, N 2.12, N 2.21, N 2.22, N 2.22", "guest's_Bader_charge_e": 2.46, "cell's_moment_μB": 0, "atoms_within_3.6_Å_of_the_guest_xyz": "N 1.30 -0.96 1.32; N 1.44 -0.76 -1.37; N -1.09 0.43 -1.88; N 0.74 1.82 1.04; N -1.90 -0.71 0.91; Al 2.16 0.68 1.67; Al -2.23 1.05 1.51; Al 2.60 -1.29 0.00; Al -1.80 2.12 -1.57; Al 1.12 2.99 -0.46; Al 0.89 -2.31 -2.17; Al 0.65 -1.79 2.81; Al -2.10 -0.99 -2.53; N -2.65 2.21 0.16; Al 2.44 0.41 -2.52; N 3.51 0.30 0.37; Al -0.23 0.17 -3.56"}, "cell 2": {"from_its_crystal_eV": -0.09, "charge_correction_in_that_eV": 2.38, "film's_bonds_changed": {"broken": {"Al–N": 12}, "made": {"Al–N": 11}}, "neighbours_Å": "N 2.05, N 2.06, N 2.11, N 2.13, N 2.64", "guest's_Bader_charge_e": 2.46, "cell's_moment_μB": 0, "atoms_within_3.6_Å_of_the_guest_xyz": "N 0.63 0.86 1.75; N 1.52 -1.32 -0.42; N -1.65 -0.99 0.86; N -1.11 1.43 -1.13; N 1.72 1.93 -0.53; Al 0.14 2.81 -0.87; Al 2.14 1.83 1.22; Al -0.53 2.36 2.00; Al 0.49 -0.47 3.11; Al -2.28 0.11 2.24; N 0.62 -2.25 2.29; Al -2.63 1.94 -0.11; Al 3.23 -0.58 0.32; Al -3.09 -1.19 -0.31; Al 1.81 -2.67 0.86; Al -1.20 -2.63 1.68; N -2.24 1.85 1.70; N -2.16 -2.09 -1.65; Al 1.87 -2.16 -2.06"}, "cell 3": {"from_its_crystal_eV": 1.6, "charge_correction_in_that_eV": 2.42, "film's_bonds_changed": {"broken": {"Al–N": 6}, "made": {"Al–N": 5}}, "neighbours_Å": "N 2.06, N 2.08, N 2.10, N 2.23, N 2.50, N 2.90, Al 2.90", "guest's_Bader_charge_e": 2.38, "cell's_moment_μB": 0, "atoms_within_3.6_Å_of_the_guest_xyz": "N 1.78 -0.37 -0.96; N 0.35 -1.40 1.50; N -0.85 -1.46 -1.24; N -0.16 1.45 1.68; N -1.35 1.92 -0.85; Al 0.67 -1.05 -2.37; Al 0.53 0.05 2.70; Al -0.25 2.80 0.45; Al -1.32 -2.04 1.53; N -2.55 -0.58 1.24; Al -2.78 0.81 -0.08; N 0.17 0.50 -3.29; Al 3.05 1.06 -1.13; Al 1.28 -2.97 1.15; Al -2.46 -1.28 -2.14; Al -0.96 1.95 -2.82; Al -0.97 -3.34 -0.91"}}}}, "charges_with_no_value": {"+3": "In r²SCAN much of the spin lies in the film, away from the guest, in most or all of the cells."}, "doubts": ["Some of these results are doubtful; see the notes after them."], "notes_on_the_results": {"doubts": ["At charge +1 in cell 1, the film ends 0.13 eV lower in r²SCAN once the guest is taken out again, and that gain isn't counted.", "At charge +1 in cell 2, in r²SCAN, r²SCAN+rVV10 and PBEsol, an electron lies in the film, away from the guest.", "At charge +1 in cell 2, in HSE06 and DD-PBE0, much of the spin lies in the film, away from the guest.", "At charge +2 in cell 1, the film ends 0.13 eV lower in r²SCAN once the guest is taken out again, and that gain isn't counted.", "At charge +4 in cell 1, the film is close to its structure at another charge, which ends 0.13 eV lower in r²SCAN once the guest is taken out, and that gain isn't counted here either."]}, "run_times": ["the guest's starting places, by geometry alone, 3 runs: 5 to 8 s each on 4 vCPUs (AMD EPYC 9755).", "relaxations with a learned potential, and not DFT, 30 runs (109 atoms): 4 to 17 s each on one shared H100.", "relaxations at each charge, in r²SCAN at the searches' cutoff, in our DFT code, 3 runs (109 atoms): 119 to 143 s each on one H100.", "single points in r²SCAN, then r²SCAN+rVV10, then PBEsol, with the search for lower states, in our DFT code, 18 runs (108 to 109 atoms): 38 to 273 s each on 8 vCPUs (AMD EPYC, AMD EPYC 9755).", "single points in HSE06, then DD-PBE0, with the search for lower states, in our DFT code, 3 runs (108 atoms): 12 to 17 s each on one H200.", "relaxations at each charge, in r²SCAN at the searches' cutoff, in our DFT code, 3 runs (109 atoms): 529 to 766 s each on 4 vCPUs (AMD EPYC 9755).", "single points in HSE06, then DD-PBE0, with the search for lower states, in our DFT code, 15 runs (109 atoms): 14 to 35 s each on one H100.", "relaxations of the film with the guest taken out, in r²SCAN at the searches' cutoff, in our DFT code, 3 runs (108 atoms): 382 to 691 s each on 4 vCPUs (AMD EPYC 9755).", "single points in r²SCAN, with the search for lower states, in our DFT code, 3 runs (108 atoms): 76 to 217 s each on 8 vCPUs (AMD EPYC 9755).", "the free atom in r²SCAN, in our DFT code (1 atoms): 132 s on 8 vCPUs (AMD EPYC).", "the free atom in r²SCAN+rVV10, in our DFT code (1 atoms): 177 s on 8 vCPUs (AMD EPYC).", "the free atom in PBEsol, in our DFT code (1 atoms): 54 s on 8 vCPUs (AMD EPYC).", "the free atom in HSE06, in our DFT code (1 atoms): 108 s on 8 vCPUs (AMD EPYC).", "the free atom in DD-PBE0, in our DFT code (1 atoms): 129 s on 8 vCPUs (AMD EPYC 9755).", "the guest's own crystal, relaxed in r²SCAN, in our DFT code (2 atoms): 23 s on 8 vCPUs (AMD EPYC).", "the guest's own crystal, relaxed in r²SCAN+rVV10, in our DFT code (2 atoms): 26 s on 8 vCPUs (AMD EPYC).", "the guest's own crystal, relaxed in PBEsol, in our DFT code (2 atoms): 13 s on 8 vCPUs (AMD EPYC)."]}